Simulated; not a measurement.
{"formula": "RbHgF3", "space_group": "Pm-3m", "property": "relaxed structure and formation energy", "method": {"name": "r²SCAN", "program": "our DFT code", "known_error": "On oxides and halides in our tests, it missed measured formation enthalpies by 0.07 eV per atom and volumes by 1% on average. Its competing phases and elements may have used any of our builds. Put on one zero, their energies agreed within 0.13 meV per atom in nine of ten, but about one magnetic run in fifty ended in another state."}, "notes": ["A learned potential took the relaxation's first steps, and DFT finished it. No distortion of lower symmetry was looked for, except any that an order of spins or orbitals brings, so the crystal may be unstable against one.", "The values with spin–orbit coupling rest on a further run, with no atom moved. All the others leave it out. In our tests on six compounds, our DFT code and VASP differed by 0.01 eV per atom on average in the coupling's effect on the formation energy.", "The hull is built from a list of measured and predicted phases of these elements, in the same method. Most of those were relaxed by a learned potential and then loosely by DFT, which in a few left the potential's cell as it was.", "The formation energy is relative to bcc Rb, solid Hg and F₂ molecules.", "A real form can lie above another if it is made at high pressure or temperature. DFT can also misrank two forms, as r²SCAN puts rutile above anatase, and hcp Co above bcc.", "The gap of a halide in r²SCAN is typically 25 to 35% too narrow, by our tests.", "With spin–orbit coupling a gap in r²SCAN is usually too narrow, so it needn't be nearer the real one than the gap without."], "values": {"formation_energy_eV_per_atom": -2.163, "energy_above_hull_meV_per_atom": 11, "cohesive_energy_eV_per_atom": 2.93, "band_gap_eV": 1.13, "gap_is_direct": false, "least_direct_gap_eV": 3.74, "density_g_per_cm3": 6.09, "volume_Å3_per_atom": 18.71, "magnetic_order": "none", "formation_energy_with_spin_orbit_eV_per_atom": -2.152, "band_gap_with_spin_orbit_eV": 1.01, "least_direct_gap_with_spin_orbit_eV": 3.72, "dimensions_of_bonding": 3, "is_polar": false, "nearest_neighbours_Å": {"Hg–F": 2.27, "Rb–F": 3.21}, "neighbours": {"Rb": "12 F at 3.21 Å [RbF₁₂ cuboctahedron]", "Hg": "6 F at 2.27 Å [HgF₆ octahedron]", "F": "2 Hg at 2.27 Å (180° apart) and 4 Rb at 3.21 Å"}, "shortest_distances_of_other_pairs_Å": {"Rb–Hg": 3.93}, "lowest_mixture_of_other_formulas": [{"formula": "Rb4Hg3F10", "space_group": "I4/mmm", "share_of_atoms": 0.85, "formation_energy_eV_per_atom": -2.254, "structure_is_from": "Alexandria"}, {"formula": "HgF2", "space_group": "Fm-3m", "share_of_atoms": 0.15, "formation_energy_eV_per_atom": -1.614, "structure_is_from": "the Materials Project"}], "energy_above_that_mixture_meV_per_atom": -6}, "measured": ["Measured at an unlisted temperature: a = 4.470 Å (Hoppe and Homann, Zeitschrift für anorganische und allgemeine Chemie 369, 212, 1969; COD 1527534). The relaxed volume is 4.7% larger.", "Measured: volume 17.86 Å³/atom (diffraction)."], "structure": {"cell": {"a": 4.539}, "sites": [["Rb", "1a", 0, 0, 0], ["Hg", "1b", 0.5, 0.5, 0.5], ["F", "3c", 0, 0.5, 0.5]], "relaxed_in": "r²SCAN", "before_relaxation": {"source": "a measured one from the Crystallography Open Database", "space_group": "Pm-3m", "cell": {"a": 4.47}, "sites": [["Rb", "1a", 0, 0, 0], ["Hg", "1b", 0.5, 0.5, 0.5], ["F", "3c", 0, 0.5, 0.5]]}}, "notes_on_the_results": {"notes": ["Through its 6 F, Hg shares corners with 6 Hg (Hg–F–Hg 180°). That count leaves out Rb.", "The crystal lies 11 meV per atom above another structure of this formula, one built by analogy with a form of KCdF₃, in space group Pnma. That structure has a formation energy of −2.174 eV per atom and 18.3 Å³ per atom, and is listed with 20 atoms in its primitive cell. On its own mesh of k-points, that structure's gap is 1.3 eV in r²SCAN.", "The relaxed crystal is itself among the listed phases, one from the Materials Project, and the Materials Project or the COD lists a sample in its space group.", "No moments survive from a start with parallel spins.", "The band gap is indirect, from R to Γ. The least direct gap lies at Γ."]}, "run_times": {"relaxation_and_ground_state": ["Our DFT code, r²SCAN single point, 3 runs (5 atoms): from 4 s (54 k-points) to 5 s (500 k-points) on 4 vCPUs (AMD EPYC), summing to 14 s.", "Our DFT code, r²SCAN relaxation (5 atoms, 5×5×5 k-mesh, 4 steps): 5 s on 4 vCPUs (AMD EPYC).", "Our DFT code, r²SCAN single point with band energies, 3 runs (5 atoms, 5×5×5 k-mesh): from 4 s (bands at 12 k-points) to 6 s (bands at 52 k-points) on 4 vCPUs (AMD EPYC), summing to 15 s.", "Our DFT code, r²SCAN+SOC single point with band energies (5 atoms, 54 k-points, bands at 10 k-points): 5 s on 4 vCPUs (AMD EPYC).", "Our DFT code, r²SCAN+SOC single point with band energies (5 atoms, 54 k-points, with a search for the band edges over many further k-points): 4 s on 16 vCPUs (AMD EPYC).", "Together these used 3.7 vCPU-minutes."]}}